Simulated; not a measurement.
{"material": "LaSi₂ on InGaP₂(001)", "family": "semiconductors under one contact", "design": {"semiconductor": "InGaP2", "face": "(001)", "contact": "LaSi2"}, "name": "LaSi₂ on InGaP₂(001)", "semiconductor": "InGaP2", "semiconductor_face": "(001)", "contact": "LaSi2", "contact_structure": "ThSi₂ type", "contact_space_group": "I4_1/amd", "spin": "none, so any magnetic order is left out", "terminating_element": null, "segregated_element": null, "method": "Periodic cells of alternating semiconductor and contact, each with two interfaces and its own orientation of the contact, which takes the strain. The learned potential PET-MAD chose each cell's endings and arrangement. Our DFT code then relaxed all but the semiconductor's middle in r²SCAN (PAW, 480 eV). A barrier joins r²SCAN's Fermi level to the bulk's HSE06 band edges through the electrostatic potential in that middle, with spin–orbit coupling in the valence edge. It and the interface energy are means of the cell's two interfaces. The interface energy is against the bulk semiconductor and the strained contact, whose strain energy is the learned potential's, at the chemical potentials given, which are in the middle of any range that is left free, and against the pure element for any added atoms. That with no reservoir has each cell at the potentials that favour it least, of those that the two crystals allow with the difference between the two mixed elements held as given. A relaxation has settled once its forces are under 0.12 eV/Å and the next step promises under 0.03 eV, or once they are under 0.35 eV/Å and two steps have gained under 0.03 eV.", "check_against_measurements": {"summary": "The calculated electron barriers were compared with 84 published values, for cleanly laid metals and a few silicides on 16 semiconductors, and their difference between two semiconductors under one contact was 0.42 eV off (root mean square), or 0.38 eV without two partly finished cases. Diamond, SiC, GaN and ZnO were then set aside, as their barriers had been 0.6 to 1.2 eV off in separate checks of changing the contact, and on the other eleven it was 0.30 eV off, against 0.58 eV for predicting none, with barriers that were 0.16 eV too low on average, and nearly 0.4 eV on ZnS, ZnTe and CdTe. The difference between two contacts on one III–V crystal was worse than predicting none, and so was that between two nitrides or other such compounds on Si or Ge. On Ge, counting a later comparison, six of the seven contacts that were calculated under 0.35 eV measure 0.49 to 0.60. The ordered alloys, InAs, GaSb, AlSb, AlP, BP, BAs, BeTe, CdSe, the polar faces of CdS, compound contacts on any of these but Si and Ge, hole barriers, interface energies and the effect of changing the face are unchecked.", "properties": {"electron barrier": {"bar": "missed, with an error in a change of 0.42 eV, against a bar of 0.40 and 1.50 for predicting no change, once two partly finished cases are counted", "least_change_taken_as_resolved": "0.45 eV"}}, "failed": {"a barrier's change between two contacts on one III–V crystal": "an error in a change of 0.22 eV, against a bar of 0.40 and 0.17 for predicting no change", "a barrier's change between two nitrides or other such compounds on Si or Ge": "an error in a change of 0.36 eV, against a bar of 0.40 and 0.26 for predicting no change"}}, "notes": ["every interface is clean and at 0 K; the search lets the outer 3 to 4 Å of each crystal mix, which for a reactive metal can take up most or all of the contact, as that may be only 11 Å thick", "the search is short and can miss the lowest arrangement, and the barriers have no image lowering or band bending", "the k-mesh is shifted to leave out the zone's centre, so states at a band's very edge aren't sampled; a negative barrier means that the Fermi level lies in the band, and its size is rough", "VASP supplied the band edges' small steps from the k-mesh to the true extrema, and the spin–orbit shift", "the two mixed elements' chemical potentials differ as the energies of formation of InP and GaP do, or as nearly as the contact allows", "InGaP₂ is an ordered crystal, which stands for the alloy with equal parts"], "caution": "Some of these results are doubtful; see the notes after them.", "electron_barrier_eV": 0.76, "hole_barrier_eV": 0.97, "hse06_band_gap_eV": 1.73, "interface_energy_J_per_m2": -0.18, "interface_energy_with_no_reservoir_J_per_m2": 0.64, "values_are": "means over the cells", "cells_without_a_result": 0, "barrier_standard_error_eV": 0.25, "barrier_standard_error_is": "from the difference between a cell's two interfaces", "chemical_potentials_against_the_elements_eV": {"In": -0.35, "Ga": -0.64, "P": -0.35, "La": -1.06, "Si": -0.53}, "cells": [{"contact_face": "(001)", "contact_strains_percent": [2.2, 2.2], "area_angstrom2": 80.1, "formula": "Ga20In20La22P45Si32", "electron_barrier_eV": 0.76, "hole_barrier_eV": 0.97, "interface_energy_J_per_m2": -0.18, "rough_electron_barriers_at_the_semiconductors_upper_and_lower_faces_from_the_field_in_its_middle_eV": [1.01, 0.51], "k_mesh": [4, 4, 1], "largest_force_eV_per_angstrom": 0.071, "relaxation_settled": true, "thickest_mixed_layer_angstrom": 2.8, "contact_atoms": 54, "contact_atoms_over_3.6_angstrom_from_the_semiconductors": 37, "structure_from_the_learned_potential": {"lattice_angstrom": [[4.002, 8.004, 0.0], [-8.004, 4.002, 0.0], [0.763, -3.786, 40.557]], "species": ["Si", "Si", "Si", "Si", "Si", "Si", "Si", "Si", "La", "La", "La", "La", "P", "P", "P", "P", "In", "In", "In", "In", "In", "La", "P", "P", "P", "P", "P", "Ga", "Ga", "Ga", "Ga", "Ga", "P", "P", "P", "P", "P", "In", "In", "In", "In", "In", "P", "P", "P", "P", "P", "Ga", "Ga", "Ga", "Ga", "Ga", "P", "P", "P", "P", "P", "In", "In", "In", "In", "In", "P", "P", "P", "P", "P", "Ga", "Ga", "Ga", "Ga", "Ga", "P", "P", "P", "P", "P", "In", "In", "In", "In", "In", "P", "P", "P", "P", "P", "Ga", "Ga", "Ga", "Ga", "La", "P", "P", "P", "P", "P", "Ga", "P", "La", "La", "La", "La", "Si", "Si", "Si", "Si", "Si", "Si", "Si", "Si", "La", "La", "La", "La", "Si", "Si", "Si", "Si", "Si", "Si", "Si", "Si", "La", "La", "La", "La", "Si", "Si", "Si", "Si", "Si", "Si", "Si", "Si", "La", "La", "La", "La"], "cartesian_positions_angstrom": [[2.674, 6.773, -15.415], [0.662, 2.811, -15.402], [-1.339, 8.742, -15.386], [-3.352, 4.746, -15.342], [-0.399, 0.816, -14.5], [-2.216, 6.715, -14.349], [-4.463, 2.756, -14.402], [1.774, 4.778, -14.358], [-3.366, 9.771, -13.142], [0.787, 7.754, -13.036], [-5.415, 5.822, -13.088], [-1.366, 3.652, -13.058], [-0.195, 0.706, -12.321], [-2.503, 6.827, -12.136], [-4.238, 2.5, -12.21], [1.513, 4.736, -12.123], [-5.967, 3.35, -10.213], [-2.012, 1.683, -10.013], [1.899, 6.577, -9.948], [-1.917, 4.81, -9.964], [-5.926, 6.224, -9.873], [-1.967, 8.078, -9.504], [-4.001, 9.993, -8.491], [-0.061, 10.04, -8.409], [-0.051, 5.989, -8.366], [-3.866, 6.029, -8.334], [0.002, 1.993, -8.366], [-3.999, 4.003, -7.008], [-4.071, 8.052, -6.997], [0.053, -0.016, -7.084], [-0.047, 3.972, -7.029], [0.055, 8.052, -6.978], [-6.0, 3.997, -5.726], [1.96, 3.999, -5.722], [2.054, 7.996, -5.739], [-2.01, 4.0, -5.705], [-2.005, 8.025, -5.736], [-2.001, 10.005, -4.164], [-6.003, 6.003, -4.164], [2.001, 6.003, -4.164], [-2.001, 2.001, -4.164], [-2.001, 6.003, -4.164], [0.0, 10.005, -2.616], [-4.002, 6.003, -2.616], [-4.002, 10.005, -2.616], [0.0, 2.001, -2.616], [0.0, 6.003, -2.616], [-4.002, 4.002, -1.308], [-4.002, 8.004, -1.308], [0.0, 0.0, -1.308], [0.0, 4.002, -1.308], [0.0, 8.004, -1.308], [-6.003, 4.002, 0.0], [2.001, 4.002, 0.0], [2.001, 8.004, 0.0], [-2.001, 4.002, 0.0], [-2.001, 8.004, 0.0], [-2.001, 10.005, 1.549], [-6.003, 6.003, 1.549], [2.001, 6.003, 1.549], [-2.001, 2.001, 1.549], [-2.001, 6.003, 1.549], [0.0, 10.005, 3.098], [-4.002, 6.003, 3.098], [-4.002, 10.005, 3.098], [0.0, 2.001, 3.098], [0.0, 6.003, 3.098], [-4.002, 4.002, 4.406], [-4.002, 8.004, 4.406], [0.0, 0.0, 4.406], [0.0, 4.002, 4.406], [0.0, 8.004, 4.406], [-5.984, 4.033, 5.713], [1.996, 3.973, 5.724], [2.005, 8.044, 5.708], [-2.011, 3.966, 5.726], [-2.008, 7.961, 5.683], [-1.933, 9.986, 7.172], [1.971, 6.021, 7.209], [-2.163, 5.972, 7.257], [-1.939, 1.998, 7.343], [-5.985, 6.002, 7.343], [-3.955, 10.007, 8.605], [-0.107, 6.076, 8.691], [-0.001, 9.87, 8.854], [0.051, 2.113, 8.966], [-4.035, 5.931, 8.976], [-3.952, 11.924, 9.927], [-0.013, 4.264, 10.16], [-4.062, 3.848, 10.123], [0.092, 7.901, 10.197], [-3.612, 8.236, 10.883], [2.115, 7.438, 11.239], [1.834, 5.268, 11.481], [-6.125, 3.571, 11.454], [-2.044, 4.21, 11.474], [-1.13, 7.798, 12.314], [-5.51, 5.602, 12.519], [-1.663, 2.622, 12.946], [-0.632, 10.26, 13.696], [3.473, 7.961, 13.76], [-2.652, 5.833, 13.875], [1.224, 4.001, 13.946], [0.139, 7.201, 14.303], [-3.639, 8.978, 14.819], [-5.679, 5.012, 14.973], [-1.652, 3.075, 15.161], [-1.626, 8.054, 15.921], [2.523, 5.924, 16.065], [0.383, 1.932, 16.102], [-3.714, 4.002, 16.137], [-0.545, 5.08, 17.207], [-4.58, 6.998, 17.209], [1.373, 8.908, 17.146], [-2.605, 10.954, 17.19], [-1.573, 7.99, 18.303], [2.436, 5.98, 18.407], [-3.562, 3.96, 18.438], [0.385, 1.986, 18.422], [-2.574, 5.991, 19.423], [1.426, 3.984, 19.439], [-0.577, 9.967, 19.426], [3.412, 7.98, 19.445], [-3.565, 8.972, 20.603], [0.412, 6.988, 20.59], [-5.586, 4.97, 20.596], [-1.585, 2.967, 20.617], [-2.576, 5.963, 21.763], [1.418, 3.968, 21.773], [-0.565, 9.98, 21.768], [3.423, 7.981, 21.778], [-4.583, 6.963, 22.803], [-0.579, 4.967, 22.827], [-2.573, 10.981, 22.809], [1.427, 8.975, 22.859], [-3.545, 3.956, 24.002], [0.46, 1.956, 24.0], [-1.598, 7.986, 23.951], [2.38, 5.991, 23.962]]}, "structure_relaxed_in_r2scan": {"lattice_angstrom": [[4.002, 8.004, 0.0], [-8.004, 4.002, 0.0], [0.582, -3.758, 40.493]], "species": ["Si", "Si", "Si", "Si", "Si", "Si", "Si", "Si", "La", "La", "La", "La", "P", "P", "P", "P", "In", "In", "In", "In", "In", "La", "P", "P", "P", "P", "P", "Ga", "Ga", "Ga", "Ga", "Ga", "P", "P", "P", "P", "P", "In", "In", "In", "In", "In", "P", "P", "P", "P", "P", "Ga", "Ga", "Ga", "Ga", "Ga", "P", "P", "P", "P", "P", "In", "In", "In", "In", "In", "P", "P", "P", "P", "P", "Ga", "Ga", "Ga", "Ga", "Ga", "P", "P", "P", "P", "P", "In", "In", "In", "In", "In", "P", "P", "P", "P", "P", "Ga", "Ga", "Ga", "Ga", "La", "P", "P", "P", "P", "P", "Ga", "P", "La", "La", "La", "La", "Si", "Si", "Si", "Si", "Si", "Si", "Si", "Si", "La", "La", "La", "La", "Si", "Si", "Si", "Si", "Si", "Si", "Si", "Si", "La", "La", "La", "La", "Si", "Si", "Si", "Si", "Si", "Si", "Si", "Si", "La", "La", "La", "La"], "cartesian_positions_angstrom": [[2.816, 6.756, -15.397], [0.865, 2.799, -15.376], [-1.141, 8.726, -15.394], [-3.145, 4.751, -15.359], [-0.154, 0.775, -14.515], [-2.103, 6.729, -14.4], [-4.196, 2.744, -14.499], [1.86, 4.782, -14.348], [-3.156, 9.748, -13.198], [0.92, 7.82, -13.054], [-5.194, 5.771, -13.103], [-1.137, 3.676, -13.055], [-0.088, 0.715, -12.325], [-2.191, 6.831, -12.174], [-4.084, 2.682, -12.301], [1.756, 4.637, -12.092], [-6.136, 3.352, -10.506], [-2.027, 1.56, -10.015], [1.948, 6.475, -9.949], [-2.01, 4.783, -9.963], [-5.914, 6.121, -9.889], [-2.039, 8.205, -9.524], [-4.016, 9.985, -8.393], [-0.081, 10.029, -8.412], [-0.095, 6.007, -8.424], [-3.871, 6.036, -8.338], [-0.007, 2.004, -8.392], [-4.016, 3.997, -7.031], [-4.087, 8.046, -6.949], [0.034, -0.008, -7.074], [-0.065, 3.999, -7.068], [0.046, 8.043, -6.995], [-6.004, 4.003, -5.727], [1.924, 3.993, -5.717], [2.037, 8.0, -5.73], [-2.026, 4.001, -5.715], [-2.008, 8.018, -5.72], [-2.001, 10.005, -4.164], [-6.003, 6.003, -4.164], [2.001, 6.003, -4.164], [-2.001, 2.001, -4.164], [-2.001, 6.003, -4.164], [0.0, 10.005, -2.616], [-4.002, 6.003, -2.616], [-4.002, 10.005, -2.616], [0.0, 2.001, -2.616], [0.0, 6.003, -2.616], [-4.002, 4.002, -1.308], [-4.002, 8.004, -1.308], [0.0, 0.0, -1.308], [0.0, 4.002, -1.308], [0.0, 8.004, -1.308], [-6.003, 4.002, 0.0], [2.001, 4.002, 0.0], [2.001, 8.004, 0.0], [-2.001, 4.002, 0.0], [-2.001, 8.004, 0.0], [-2.001, 10.005, 1.549], [-6.003, 6.003, 1.549], [2.001, 6.003, 1.549], [-2.001, 2.001, 1.549], [-2.001, 6.003, 1.549], [0.0, 10.005, 3.098], [-4.002, 6.003, 3.098], [-4.002, 10.005, 3.098], [0.0, 2.001, 3.098], [0.0, 6.003, 3.098], [-4.002, 4.002, 4.406], [-4.002, 8.004, 4.406], [0.0, 0.0, 4.406], [0.0, 4.002, 4.406], [0.0, 8.004, 4.406], [-5.985, 4.038, 5.714], [1.997, 3.971, 5.72], [2.005, 8.036, 5.706], [-2.012, 3.969, 5.722], [-2.01, 7.973, 5.682], [-1.936, 9.993, 7.184], [1.975, 6.012, 7.212], [-2.174, 5.978, 7.248], [-1.954, 1.992, 7.335], [-5.992, 6.006, 7.353], [-3.958, 10.003, 8.62], [-0.111, 6.083, 8.673], [0.005, 9.867, 8.862], [0.027, 2.099, 8.951], [-4.04, 5.939, 8.972], [-3.976, 11.92, 9.943], [-0.038, 4.248, 10.116], [-4.054, 3.853, 10.127], [0.108, 7.892, 10.199], [-3.582, 8.218, 10.873], [2.108, 7.371, 11.267], [1.821, 5.192, 11.407], [-6.116, 3.569, 11.439], [-2.046, 4.242, 11.458], [-1.121, 7.779, 12.297], [-5.582, 5.58, 12.569], [-1.791, 2.631, 12.94], [-0.671, 10.269, 13.711], [3.519, 8.048, 13.729], [-2.65, 5.854, 13.867], [1.284, 4.065, 13.969], [0.142, 7.223, 14.284], [-3.605, 9.011, 14.871], [-5.611, 5.061, 14.997], [-1.627, 3.107, 15.153], [-1.642, 8.045, 15.976], [2.545, 5.966, 16.122], [0.426, 1.975, 16.088], [-3.686, 4.01, 16.106], [-0.524, 5.063, 17.22], [-4.566, 7.014, 17.226], [1.415, 8.954, 17.14], [-2.586, 11.009, 17.21], [-1.552, 8.023, 18.335], [2.446, 6.001, 18.451], [-3.547, 3.988, 18.411], [0.4, 2.008, 18.409], [-2.558, 5.993, 19.393], [1.434, 3.988, 19.414], [-0.546, 10.004, 19.399], [3.428, 8.013, 19.423], [-3.553, 9.005, 20.592], [0.45, 7.006, 20.577], [-5.58, 5.005, 20.567], [-1.556, 2.99, 20.588], [-2.567, 5.981, 21.732], [1.436, 3.989, 21.741], [-0.555, 10.017, 21.739], [3.444, 8.015, 21.752], [-4.569, 6.992, 22.752], [-0.562, 4.992, 22.758], [-2.56, 11.014, 22.771], [1.437, 9.012, 22.788], [-3.57, 4.011, 23.946], [0.453, 1.987, 23.938], [-1.577, 8.008, 23.874], [2.418, 6.004, 23.892]]}}], "notes_on_the_results": {"notes": ["in cell 1 the two interfaces together are rich in the semiconductor's anions, as the search could choose among a face's endings and add atoms; a real contact with fewer to draw on could have another barrier", "in its cell the two crystals have mixed, so the interface isn't abrupt: the barrier there is that of the mixed layer found, and not of the contact's own crystal and face, and the interface energy includes the heat of that reaction, as far as this thin cell and short search let it go", "the search could add or remove atoms at the chemical potentials given, as if from a reservoir, and the interface energy includes what that gained; had the two crystals been their only source, with pure elements left over or the alloy's proportions shifted, the same cells would give 0.64 J/m², or less if those elements reacted in turn", "along (001) this ordered alloy is a stack of pure planes, and the search tried only three of each face's four endings, so which parent compound's layer meets the contact, and a surplus of up to a plane, may come from that limit or from only a slight preference"]}, "run_times": ["structure search with the learned potential PET-MAD (139 atoms): 651 s on 16 vCPUs (AMD EPYC).", "r²SCAN relaxation in our DFT code (139 atoms): 185 s on 16 vCPUs (AMD EPYC).", "r²SCAN single point in our DFT code (139 atoms): 1,508 s on 16 vCPUs (AMD EPYC)."]}